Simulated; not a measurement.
{"title": "Co-reactant's ligand exchange, on amorphous SiO₂ with 4.1 OH per nm²: first SiMe(NMe₂)₃ binds at O–H and loses NMe₂ as HNMe₂; and in this step H₂O replaces the grafted group's NMe₂ with OH, releasing HNMe₂", "sort": "co-reactant's ligand exchange", "process": "Steps of this sort occur in a co-reactant's half-cycle of atomic layer deposition. These molecules and this surface are one of many combinations that were calculated for comparison, and need not be a working process.", "equation": "O–SiMe(NMe₂)₂* + H₂O → O–SiMe(NMe₂)(OH)* + HNMe₂", "notation": "A star marks what is bound to the surface. The atoms before a grafted atom count the surface's hydrogens that its ligands have taken, and it may be bonded to more. Me is methyl and NMe₂ is dimethylamido.", "surface": "amorphous SiO₂ with 4.1 OH per nm², carrying the product of O–H* + SiMe(NMe₂)₃ → O–SiMe(NMe₂)₂* + HNMe₂. Its Si atom is bonded to one O of the face's own", "molecules": ["SiMe(NMe₂)₃, tris(dimethylamino)(methyl)silane", "H₂O, water", "HNMe₂, dimethylamine"], "series": [{"series": "on several surfaces: first SiMe(NMe₂)₃ binds at X–H and loses NMe₂ as HNMe₂; and in this step H₂O replaces the grafted group's NMe₂ with OH, releasing HNMe₂", "what_changes": "the surface", "here": "amorphous SiO₂ with 4.1 OH per nm²"}, {"series": "on amorphous SiO₂ with 4.1 OH per nm²: first SiMeL₃ binds at O–H and loses L as HL; and in this step H₂O replaces the grafted group's L with OH, releasing HL", "what_changes": "the ligand L", "here": "NMe₂"}, {"series": "on amorphous SiO₂ with 4.1 OH per nm²: first a precursor of Si binds at O–H and loses NMe₂ as HNMe₂; and in this step H₂O replaces the grafted group's NMe₂ with OH, releasing HNMe₂", "what_changes": "the rest of the precursor", "here": "SiMe(NMe₂)₃"}], "method": {"slab": "The slab was cut from a glass that the learned potential PET-MAD-S 1.6 quenched from the melt, and that r²SCAN+rVV10 relaxed to zero stress. Its lower part is held, and the cut bonds there are capped with H or OH. That potential chose which silanols to condense, and annealed the top, and r²SCAN+rVV10 then chose among several forms. This is one patch of 1.5 nm² of one glass, whose sites differ from each other and from other patches'. It has strained small rings, and hollows about 5 Å deep. For this record DFT relaxed all but the 34 held atoms of the slab's 123 (Si₃₀C₅H₂₆N₂O₆₀), in a periodic cell of 12.05 by 12.04 Å at 91° (1.45 nm²) that is 27.5 Å high. Any DFT that went into making the slab beforehand, as for its lattice constants, was done in our DFT code, another plane-wave PAW code.", "dft": "Plane-wave PAW DFT in VASP 6.6.1, with a cutoff of 500 eV, the Γ point alone, Gaussian smearing of 0.01 eV and a dipole correction. Each gas is one molecule in a box, at the same cutoff. The PAW datasets are VASP's C_GW_new, H_GW, N_GW_new, O_GW_new and Si, whose projectors are applied in real space on slabs. Structures were converged on r²SCAN+rVV10's own forces, to 0.03 eV/Å unless a doubt says otherwise, by our optimiser, in which a learned potential only chooses the next point. Each energy is then a single point from a fresh start, with its total moment held at a whole number. Where a closed shell on a slab had orbitals that polarise easily, or a narrow gap, a start with opposed moments was tried too, and a triplet if that won, if the gap was narrow or, in r²SCAN+rVV10, if one atom had filled and empty levels close together. A molecule with a small gap was tried at other total moments. Other methods began from r²SCAN+rVV10's moments, and on a slab kept an open shell's total. The lowest state is given, and that search can miss a lower one. The values in HSE06-D3(BJ), rev-vdW-DF2 and RPBE are such single points on r²SCAN+rVV10's structures, and not those methods' own minima or saddles. RPBE has no dispersion term, so can put a state that dispersion binds, as it does a large adsorbed molecule, far too high. Short launches in RPBE start each run, seed its spins, and print the charges of r²SCAN+rVV10's orbitals, which they then hold still. Their energies and forces, of which VASP can warn, aren't used.", "search": "Paths were searched with the potential PET-MAD (PET-MAD-S 1.6, learned from r²SCAN without spin), with D3(BJ) added. From 3 choices of reacting atoms it relaxed 205 poses with the bonds half made, tried to climb from 32 of them to saddles, and drove the bonds from 20 other starts, and found 51 paths, repeats included. The choices were of these sorts: at the grafted Si, with the molecule's hydrogen going straight to the NMe₂; at the grafted Si, with the molecule's proton passed on by an OH bonded to one Si. A second learned potential made 159 further searches for saddles and relaxed 200 poses of the adsorbed gas. The path that is given began as the second potential's proposal. 5 of the lowest paths were then tried in DFT. The record gives one that runs downhill from the gas if there is one, and otherwise the lowest, preferring those without side reactions. Each saddle has a negative curvature in DFT, and was followed down on both sides. A lower path, or another reaction altogether, may exist. Any barrier between the gas and the path's start wasn't searched for in DFT.", "clusters": "A value “on a cluster” is the slab's in HSE06-D3(BJ), plus the named method's less HSE06-D3(BJ)'s on C3H18N2O3Si2, which is cut from each structure around the reacting atoms, with H on its 6 cut bonds. A gas is its own cluster. Those runs are PySCF's, all-electron and scalar-relativistic (X2C), with density fitting and no counterpoise correction. The functionals are in x2c-TZVPPall with added diffuse functions, and the VV10 and rVV10 terms are evaluated on densities that were converged without them. CCSD(T) is on restricted Hartree–Fock orbitals in x2c-TZVPPall, with a frozen core, and without the empty natural orbitals that MP2 and HSE06 hardly fill. MP2 adds those orbitals and the step to x2c-QZVPPall with diffuse functions, without extrapolating. Whatever the cluster leaves out, such as most of a molecule's binding by dispersion, stays the hybrid's. As a test of the cut, the change from r²SCAN+rVV10 to HSE06-D3(BJ) in the reaction energy differs by 0.01 eV between cluster and slab, or 2% of that value. In six other cases, ωB97M-V's values on a cluster lay a mean 0.07 eV (6%) from its values on the whole slab in our DFT code, mostly binding more, and 0.19 eV (25%) for one adsorption.", "zero_point_terms": "They are harmonic, from the vibrations of 13 atoms at and around the reacting bonds, with all the others held. Each is for r²SCAN+rVV10's own states, and needn't suit a method whose value is between others. None is given for a value whose free molecule isn't wholly among those atoms. DFT's are from central differences of 0.03 Å, which soften the turning of an X–H, so that a free H₂'s or HF's reads up to about 200i cm⁻¹. "}, "known_errors": ["This sort of step missed our check against measurements. Against 4 measured apparent activation energies, of silanes with silica's OH and of water with Al–CH₃, with zero-point terms added, r²SCAN+rVV10 was off by 0.27 eV on average (31% of their mean size), and too low in 2. On the same structures the error was 0.26 eV (30%) in HSE06-D3(BJ), 0.28 eV (33%) in rev-vdW-DF2, 0.48 eV (56%) in RPBE. Of 5 differences over 0.3 eV between those cases, r²SCAN+rVV10 had the right sign in 3, and was off by 0.45 eV (55%) on average. One reference was measured in supercritical CO₂, and one is our slope through two measured rates. No barrier of a metal precursor, or on a nitride, was checked. As a rough test of energies, one molecule's ligand exchanges in r²SCAN+rVV10 released this share of a whole cycle's measured heat, which includes the film's condensation: 72% for Al₂O₃. These checks, and any counts of repeated searches, are from calculations in our DFT code, another code. On our DFT code's structures for 81 cases, VASP's barriers and energies differed from that code's by a mean 0.016 eV in r²SCAN+rVV10 (1.4% of their mean size), by 0.009 eV or less in HSE06-D3(BJ) and RPBE (under 1%), and by 0.031 eV in rev-vdW-DF2 (3%). In the 38 quickest of 64 cases that were repeated whole, r²SCAN+rVV10's values differed by a median 0.013 eV (1%). But three of those searches ended with another path or site, and had values up to fourfold, or 1.5 eV, apart.", "In 97 random steps of this kind, searched with one potential, a second search with twice the tries found a path more than 0.1 eV lower, or one with no barrier, in 16, where barriers averaged 0.9 eV. Three slower ones hadn't ended, and neither search can find a mechanism that wasn't among its routes.", "In our DFT code, a finer k-mesh moved barriers and reaction energies by under 0.01 eV on average (under 1%), and by 0.17 eV at most.", "Energies are electronic ones, extrapolated to no smearing, with no zero-point, thermal or entropy terms and no spin–orbit coupling. They hold for this slab and coverage, and the slab's size wasn't varied for this case."], "doubts": ["Some of these results are doubtful; see the notes after them."], "reacting_bonds": {"site_and_mechanism": "at the grafted Si, with the molecule's proton passed on by an OH bonded to one Si", "bonds_to_form": ["Si101–O124", "H125–O99", "H100–N116"], "bonds_to_break": ["O124–H125", "O99–H100"], "bonds_free_to_break_or_stay": ["Si101–N116"]}, "outcome": "Two saddles were found on the path.", "values": [{"quantity": "barrier, for a later part of the step", "definition": "The energy of saddle 2 less that of the adsorbed complex. It's the path's largest rise from a minimum to a later saddle. The path itself starts 0.50 eV above the latter, and no barrier between those two was calculated. In CCSD(T) on a cluster, HSE06-D3(BJ), RPBE and ωB97M-V on a cluster, another of the path's saddles or minima gives a larger value, which is the one given.", "eV": {"r²SCAN+rVV10": 0.65, "CCSD(T) on a cluster": 0.78, "HSE06-D3(BJ)": 0.82, "rev-vdW-DF2": 0.7, "RPBE": 1.23, "ωB97M-V on a cluster": 0.77}}, {"quantity": "saddle's energy from the gas, for a later part of the step", "definition": "The energy of saddle 2 less that of the reactants apart. It's negative where the saddle lies below the gas's level. In CCSD(T) on a cluster, HSE06-D3(BJ), RPBE and ωB97M-V on a cluster, another of the path's saddles or minima gives a larger value, which is the one given.", "eV": {"r²SCAN+rVV10": 0.07, "CCSD(T) on a cluster": 0.24, "HSE06-D3(BJ)": 0.25, "rev-vdW-DF2": 0.17, "RPBE": 0.88, "ωB97M-V on a cluster": 0.21}}, {"quantity": "reverse barrier, for a part of the step", "definition": "The energy of saddle 2 less that of the path's end. It's the largest such rise on the way back from the path's end. In CCSD(T) on a cluster, HSE06-D3(BJ), RPBE and ωB97M-V on a cluster, another of the path's saddles or minima gives a larger value, which is the one given.", "eV": {"r²SCAN+rVV10": 0.97, "CCSD(T) on a cluster": 1.14, "HSE06-D3(BJ)": 1.15, "rev-vdW-DF2": 0.97, "RPBE": 1.46, "ωB97M-V on a cluster": 1.13}}, {"quantity": "adsorption energy", "definition": "The energy of the adsorbed complex less that of the reactants apart. It's negative where the gas binds, before it reacts. Only places near the reacting sites were searched.", "eV": {"r²SCAN+rVV10": -0.58, "CCSD(T) on a cluster": -0.53, "HSE06-D3(BJ)": -0.57, "rev-vdW-DF2": -0.53, "RPBE": -0.35, "ωB97M-V on a cluster": -0.56}}, {"quantity": "reaction energy", "definition": "The energy of the products apart less that of the reactants apart. It's negative where the step releases energy. The surface after was relaxed from this path's end, and may not be in its lowest form.", "eV": {"r²SCAN+rVV10": -0.4, "CCSD(T) on a cluster": -0.41, "HSE06-D3(BJ)": -0.39, "rev-vdW-DF2": -0.31, "RPBE": -0.74, "ωB97M-V on a cluster": -0.42}, "agreement": "The slab's 3 methods with dispersion agree on the sign, and span 0.09 eV, or 23% of r²SCAN+rVV10's value. RPBE, without dispersion, has the same sign as r²SCAN+rVV10."}, {"quantity": "reaction energy to the lowest product found", "definition": "The same equation's energy, to the lowest product of a separate search over sites and conformers, which a learned potential proposed and DFT relaxed. No path to that product was calculated. This case's series take this value. Its route or site, before it relaxed: at the grafted Si, with the molecule's hydrogen going straight to the NMe₂. In it Si101 is bonded to O124, O92, N107 and C102; O124 is bonded to H126 and Si101.", "eV": {"r²SCAN+rVV10": -0.59, "HSE06-D3(BJ)": -0.48, "rev-vdW-DF2": -0.48, "RPBE": -0.76}, "agreement": "The slab's 3 methods with dispersion agree on the sign, and span 0.11 eV, or 19% of r²SCAN+rVV10's value. RPBE, without dispersion, has the same sign as r²SCAN+rVV10."}, {"quantity": "reaction energy before anything leaves", "definition": "The energy of the path's end less that of the reactants apart.", "eV": {"r²SCAN+rVV10": -0.9, "CCSD(T) on a cluster": -0.9, "HSE06-D3(BJ)": -0.91, "rev-vdW-DF2": -0.8, "RPBE": -0.58, "ωB97M-V on a cluster": -0.92}}, {"quantity": "desorption energy of what leaves", "definition": "The energy of the products apart less that of the path's end. It includes the surface's relaxation afterwards, and no barrier to it was searched for.", "eV": {"r²SCAN+rVV10": 0.5, "CCSD(T) on a cluster": 0.49, "HSE06-D3(BJ)": 0.52, "rev-vdW-DF2": 0.49, "RPBE": -0.16, "ωB97M-V on a cluster": 0.5}, "agreement": "The slab's 3 methods with dispersion agree on the sign, and span 0.03 eV, or 6% of r²SCAN+rVV10's value. RPBE, without dispersion, has the opposite sign to r²SCAN+rVV10."}], "notes": ["Where two minima follow each other on the path, the saddle between them wasn't located. They can differ in conformation or in bonding.", "No rate is given, since the barrier or the vibrations that were calculated don't support one.", "HSE06-D3(BJ)'s exact exchange is on VASP's coarser grid (PRECFOCK = Fast). "], "states": {"about": "All of these are r²SCAN+rVV10's, unless a key names another method. An atom's number is its place in the cell, and a bonded neighbour is any atom within about 1.3 times the sum of the covalent radii, which at a saddle can be a mere contact. Energies count from the surface before the step, with any arriving gas far away. An imaginary wavenumber is from DFT's curvature along a direction that the optimiser's model gave, so its size is roughly a lower limit. Stiff vibrations are the harmonic ones above 1300 cm⁻¹, of the atoms around the reacting bonds alone. A slab's gap and edges are those of the whole thin slab at its k-points, surface states and underside included, so they aren't the material's own. Where a molecule has no bound empty level, its LUMO is a state of its box. The dipole is the whole cell's, and is positive where its positive end is on top. Bader's charges are from VASP's smooth valence density, in basins that critic2 found, and in tests lay up to 0.23 e from those of our DFT code (about 6% of Si's, and 10% of H's). ", "in_order": [{"state": "the surface before the step", "is": "a minimum", "lengths_Å": {"H100–N116": 1.55, "O99–H100": 1.05, "Si101–N116": 1.79}, "stiff_vibrations_per_cm": [2135], "bonded_neighbours_Å": {"O99": "H100 1.05, Si79 1.61", "H100": "O99 1.05", "Si101": "O92 1.63, N107 1.70, N116 1.79, C102 1.85", "N116": "C117 1.47, C115 1.48, Si101 1.79"}, "bader_charges_e": {"O99": -1.51, "H100": 0.65, "Si101": 3.04, "N116": -1.47}, "gap_eV": {"r²SCAN+rVV10": 3.96, "HSE06-D3(BJ)": 4.86}, "band_edges_from_the_vacuum_eV": {"r²SCAN+rVV10": {"highest_filled": -5.4, "lowest_empty": -1.44}, "HSE06-D3(BJ)": {"highest_filled": -6.08, "lowest_empty": -1.22}}, "dipole_e_Å": -0.12}, {"state": "the arriving gas", "is": "a molecule of H₂O", "lengths_Å": {"O124–H125": 0.96}, "stiff_vibrations_per_cm": [1629, 3778, 3882], "bonded_neighbours_Å": {"O124": "H125 0.96, H126 0.96", "H125": "O124 0.96"}, "bader_charges_e": {"O124": -1.25, "H125": 0.62}, "homo_lumo_gap_eV": {"r²SCAN+rVV10": 7.19, "HSE06-D3(BJ)": 7.95}}, {"state": "the adsorbed complex", "is": "a minimum off the path, the lowest that was found with the gas whole, which may lie at another site", "energy_eV": -0.58, "lengths_Å": {"O124–H125": 1.01, "O124–H100": 1.58, "H125–N116": 1.76}, "stiff_vibrations_per_cm": [1660, 2844, 3017, 3793], "bonded_neighbours_Å": {"H100": "O99 1.01", "N116": "C115 1.46, C117 1.47, Si101 1.75", "O124": "H126 0.96, H125 1.01", "H125": "O124 1.01"}, "bader_charges_e": {"H100": 0.69, "N116": -1.51, "O124": -1.33, "H125": 0.67, "sum over the atoms from the gas": -0.01}, "gap_eV": {"r²SCAN+rVV10": 3.76, "HSE06-D3(BJ)": 4.67}, "dipole_e_Å": -0.27}, {"state": "the path's start", "is": "a minimum", "energy_eV": -0.08, "lengths_Å": {"Si101–O124": 2.48, "H125–O99": 1.53, "H100–N116": 1.05, "O124–H125": 1.01, "O99–H100": 1.75, "Si101–N116": 1.89}}, {"state": "saddle 1", "is": "a saddle", "energy_eV": 0.04, "lengths_Å": {"Si101–O124": 1.96, "H125–O99": 1.16, "H100–N116": 1.03, "O124–H125": 1.24, "O99–H100": 1.92, "Si101–N116": 1.96}, "angles_deg": {"H125–O124–Si101": 128, "N116–Si101–O124": 78, "O124–H125–O99": 169, "H100–O99–H125": 65, "O99–H100–N116": 158, "Si101–N116–H100": 109}, "imaginary_wavenumber_per_cm": 242, "stiff_vibrations_per_cm": [1359, 1468, 1632, 3264, 3645], "bonded_neighbours_Å": {"O99": "H125 1.16, Si79 1.59", "H100": "N116 1.03", "Si101": "O92 1.66, O124 1.96, N107 1.76, N116 1.96, C102 1.87", "N116": "H100 1.03, C115 1.48, C117 1.49, Si101 1.96", "O124": "H126 0.97, H125 1.24, Si101 1.96", "H125": "O99 1.16, O124 1.24"}, "bader_charges_e": {"O99": -1.53, "H100": 0.5, "Si101": 3.05, "N116": -1.34, "O124": -1.42, "H125": 0.67}, "gap_eV": {"r²SCAN+rVV10": 3.37, "HSE06-D3(BJ)": 4.27}, "dipole_e_Å": -0.14}, {"state": "intermediate 1", "is": "a minimum", "energy_eV": 0.02, "lengths_Å": {"Si101–O124": 1.86, "H125–O99": 1.03, "H100–N116": 1.02, "O124–H125": 1.49, "O99–H100": 2.03, "Si101–N116": 1.99}}, {"state": "intermediate 2", "is": "a minimum", "energy_eV": 0.02, "lengths_Å": {"Si101–O124": 1.84, "H125–O99": 1.03, "H100–N116": 1.02, "O124–H125": 1.49, "O99–H100": 1.94, "Si101–N116": 1.99}}, {"state": "saddle 2", "is": "a saddle", "energy_eV": 0.07, "lengths_Å": {"Si101–O124": 1.78, "H125–O99": 1.0, "H100–N116": 1.02, "O124–H125": 1.6, "O99–H100": 1.97, "Si101–N116": 2.13}, "angles_deg": {"H125–O124–Si101": 138, "N116–Si101–O124": 77, "O124–H125–O99": 159, "H100–O99–H125": 67, "O99–H100–N116": 166, "Si101–N116–H100": 105}, "stiff_vibrations_per_cm": [1339, 1487, 2955, 3420, 3694], "bonded_neighbours_Å": {"O99": "H125 1.00, Si79 1.60", "H100": "N116 1.02", "Si101": "O92 1.67, O124 1.78, N107 1.77, N116 2.13, C102 1.90", "N116": "H100 1.02, C115 1.47, C117 1.48, Si101 2.13", "O124": "H126 0.97, Si101 1.78", "H125": "O99 1.00"}, "bader_charges_e": {"O99": -1.54, "H100": 0.48, "Si101": 3.05, "N116": -1.27, "O124": -1.46, "H125": 0.71}, "gap_eV": {"r²SCAN+rVV10": 3.06, "HSE06-D3(BJ)": 3.95}, "dipole_e_Å": -0.26}, {"state": "the path's end", "is": "a minimum", "energy_eV": -0.9, "lengths_Å": {"Si101–O124": 1.66, "H125–O99": 0.98, "H100–N116": 1.01, "O124–H125": 1.72, "O99–H100": 2.47, "Si101–N116": 5.09}, "stiff_vibrations_per_cm": [1473, 3343, 3492, 3561], "bonded_neighbours_Å": {"O99": "H125 0.98, Si79 1.60", "H100": "N116 1.01", "Si101": "O92 1.65, O124 1.66, N107 1.69, C102 1.85", "N116": "H100 1.01, C115 1.45, C117 1.45", "O124": "H126 0.97, Si101 1.66", "H125": "O99 0.98"}, "bader_charges_e": {"O99": -1.52, "H100": 0.45, "Si101": 3.08, "N116": -1.18, "O124": -1.51, "H125": 0.72}, "gap_eV": {"r²SCAN+rVV10": 3.42, "HSE06-D3(BJ)": 4.35}, "dipole_e_Å": -0.38}, {"state": "the surface after the step", "is": "a minimum", "lengths_Å": {"Si101–O124": 1.66, "H125–O99": 0.98, "O124–H125": 1.7}, "stiff_vibrations_per_cm": [3330, 3513], "bonded_neighbours_Å": {"O99": "H125 0.98, Si79 1.60", "Si101": "O92 1.65, O124 1.66, N107 1.69, C102 1.85", "O124": "H126 0.98, Si101 1.66", "H125": "O99 0.98"}, "bader_charges_e": {"O99": -1.51, "Si101": 3.09, "O124": -1.52, "H125": 0.7}, "gap_eV": {"r²SCAN+rVV10": 3.78, "HSE06-D3(BJ)": 4.69}, "band_edges_from_the_vacuum_eV": {"r²SCAN+rVV10": {"highest_filled": -5.4, "lowest_empty": -1.62}, "HSE06-D3(BJ)": {"highest_filled": -6.1, "lowest_empty": -1.42}}, "dipole_e_Å": -0.27}, {"state": "the leaving gas", "is": "a molecule of C₂H₇N", "lengths_Å": {"H100–N116": 1.01}, "stiff_vibrations_per_cm": [1474, 3487], "bonded_neighbours_Å": {"H100": "N116 1.01", "N116": "H100 1.01, C117 1.45, C115 1.45"}, "bader_charges_e": {"H100": 0.39, "N116": -1.14}, "homo_lumo_gap_eV": {"r²SCAN+rVV10": 5.13, "HSE06-D3(BJ)": 5.61}}]}, "structures": {"about": "Positions in Å of the reacting groups and the atoms that hold them, with the vacuum along +z. The slab is periodic in its plane, so two bonded atoms may be printed a cell apart. The minima and saddles are r²SCAN+rVV10's.", "the path's start": "Si79 11.21 6.54 14.92; O92 11.29 0.73 15.78; O99 11.16 5.30 15.90; H100 12.10 3.91 16.40; Si101 11.75 1.54 17.11; C102 10.55 1.93 18.47; N107 12.98 0.52 17.74; C115 13.61 3.56 17.71; N116 12.72 3.09 16.62; C117 13.51 2.83 15.39; H118 14.06 4.50 17.41; H119 14.39 2.81 17.89; H120 13.03 3.71 18.62; H121 14.09 3.72 15.14; H122 14.17 1.98 15.55; H123 12.81 2.62 14.57; O124 10.14 3.00 15.94; H125 10.43 3.96 15.80; H126 9.24 3.01 16.30", "saddle 1": "Si79 11.22 6.55 14.91; O92 11.24 0.76 15.79; O99 11.21 5.34 15.95; H100 12.40 4.03 16.67; Si101 11.55 1.72 17.11; C102 10.38 1.93 18.55; N107 12.73 0.61 17.80; C115 13.92 3.28 17.80; N116 12.88 3.12 16.76; C117 13.51 2.87 15.44; H118 14.54 4.15 17.56; H119 14.54 2.39 17.83; H120 13.45 3.43 18.77; H121 14.23 3.66 15.21; H122 14.02 1.90 15.47; H123 12.73 2.85 14.68; O124 10.48 3.08 16.18; H125 10.78 4.26 15.97; H126 9.53 2.95 16.31", "saddle 2": "Si79 11.25 6.53 14.92; O92 11.25 0.73 15.77; O99 11.48 5.33 15.94; H100 12.54 3.79 16.59; Si101 11.33 1.58 17.20; C102 9.87 1.22 18.37; N107 12.49 0.54 18.04; C115 13.92 3.06 17.84; N116 12.96 2.88 16.74; C117 13.65 2.55 15.48; H118 14.63 3.85 17.60; H119 14.47 2.13 18.01; H120 13.39 3.32 18.75; H121 14.39 3.32 15.23; H122 14.16 1.59 15.56; H123 12.92 2.50 14.68; O124 10.52 3.06 16.65; H125 10.92 4.51 16.11; H126 9.57 2.98 16.78", "the path's end": "Si79 11.34 6.36 14.91; O92 11.25 0.74 15.76; O99 12.01 5.21 15.79; H100 14.39 4.72 15.35; Si101 11.33 1.75 17.06; C102 10.49 0.92 18.48; N107 12.96 2.18 17.25; C115 15.85 5.85 16.21; N116 15.33 4.60 15.71; C117 16.20 3.99 14.73; H118 16.17 6.55 15.41; H119 16.70 5.66 16.88; H120 15.09 6.36 16.81; H121 16.47 4.66 13.89; H122 17.14 3.68 15.21; H123 15.74 3.09 14.31; O124 10.52 3.14 16.70; H125 11.46 4.44 16.09; H126 9.54 3.08 16.67"}, "notes_on_the_results": {"doubts": ["The path's start lies 0.50 eV above the adsorbed complex. No path up to it was converged, so a higher saddle may lie there. Or a much easier way may start from that complex.", "At the path's start O99–H100 parted already. No saddle was located for that, and one may lie higher."]}, "run_times": ["search for the lowest product with the learned potential PET-MAD and D3(BJ), 2 runs (126 to 133 atoms): 622 to 1,011 s each on 16 vCPUs (AMD EPYC).", "first guesses at the step's saddles with the learned potential PET-MAD and D3(BJ), 2 runs (126 to 133 atoms): 645 to 776 s each on 16 vCPUs (AMD EPYC).", "relaxations with a learned potential, and not DFT, 3 runs (116 to 126 atoms): 38 to 98 s each on one shared H100.", "checks of the proposed structures with the learned potential PET-MAD and D3(BJ), 3 runs (126 to 133 atoms): 91 to 445 s each on 8 vCPUs (AMD EPYC).", "search for the step's paths with the learned potential PET-MAD and D3(BJ) (126 atoms): 4,721 s on 16 vCPUs (AMD EPYC).", "searches for saddles and their ends with a learned potential, and not DFT, 3 runs (126 atoms): 17 to 307 s each on one shared H100.", "single points of a molecule or a capped cluster in HSE06-D3(BJ), ωB97M-V, r²SCAN+rVV10, in a triple-zeta basis, in PySCF, 8 runs (3 to 28 atoms): 15 to 549 s each on 8 vCPUs (AMD EPYC, Intel Xeon).", "CCSD(T) of a molecule or a capped cluster in a triple-zeta basis, with MP2 in a quadruple-zeta one, in PySCF, 6 runs (18 to 28 atoms): 210 to 2,229 s each on 16 vCPUs (AMD EPYC, Intel Xeon).", "CCSD(T) of a molecule or a capped cluster in a triple-zeta basis, with MP2 in a quadruple-zeta one, in PySCF, 2 runs (3 to 10 atoms): 9 to 26 s each on 8 vCPUs (AMD EPYC)."]}